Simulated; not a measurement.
{"title": "GeH₂(g) → GeH₂*, at the two atoms of one dimer (bare Ge and bare Ge) on Ge(001)-2×1", "sort": "addition to dangling bonds", "process": "epitaxy on Ge from the vapour, or its doping, pretreatment or contamination", "equation": "GeH₂(g) → GeH₂*", "surface": "Ge(001)-2×1: rows of dimers, eight to a cell. It is clean. The site is the two atoms of one dimer (Ge and Ge), which are bare. In the equation, * marks a group on the surface.", "molecules": ["germylene"], "series": [{"series": "addition to dangling bonds, as the reaction changes (crystal: Ge; face: (001)-2×1; cover of the other sites: none; at the two atoms of one dimer (bare Ge and bare Ge))", "what_changes": "the reaction", "here": "GeH₂(g) → GeH₂*"}, {"series": "addition to dangling bonds, as the crystal changes (reaction: GeH₂(g) → GeH₂*; face: (001)-2×1; cover of the other sites: none; site: the two atoms of one dimer)", "what_changes": "the crystal", "here": "Ge, at the two atoms of one dimer (bare Ge and bare Ge)"}, {"series": "addition to dangling bonds, as the cover of the other sites changes (reaction: GeH₂(g) → GeH₂*; crystal: Ge; face: (001)-2×1; at the two atoms of one dimer (bare Ge and bare Ge))", "what_changes": "the cover of the other sites", "here": "none"}, {"series": "addition to dangling bonds, as the site changes (reaction: GeH₂(g) → GeH₂*; crystal: Ge; face: (001)-2×1; cover of the other sites: none)", "what_changes": "the site", "here": "at the two atoms of one dimer (bare Ge and bare Ge)"}], "method": {"slab": "The slab has 7 atomic layers, and was built at the bulk's r²SCAN+rVV10 lattice constants. Its lowest two layers are held, as is the underside's ending of H. The top's reconstruction and cover were chosen, and weren't tested against others. For this record DFT relaxed all but the 64 held atoms of the slab's 144 (Ge₁₁₂H₃₂), in a periodic cell of 16.00 by 16.00 Å at 90° (2.56 nm²) that is 27.5 Å high.", "dft": "Plane-wave PAW DFT in our DFT code, with a cutoff of 510 eV (around which the plane waves fade out), the single k-point (0.25, 0.25), Gaussian smearing of 0.02 eV and a dipole correction. Each gas is one molecule in a box, at the same cutoff. Structures were converged on r²SCAN+rVV10's own forces, to 0.03 eV/Å unless a doubt says otherwise, by our optimiser, in which a learned potential only chooses the next point. Each energy is then a single point with a search for lower electronic states, magnetic ones included. The values in HSE06-D3(BJ), rev-vdW-DF2 and RPBE are such single points on r²SCAN+rVV10's structures, and not those methods' own minima or saddles. RPBE has no dispersion term, so can put a state that dispersion binds, as it does a large adsorbed molecule, far too high.", "search": "Paths were searched with the potential PET-MAD (PET-MAD-S 1.6, learned from r²SCAN without spin), with D3(BJ) added. From 1 choice of reacting atoms it relaxed 99 poses with the bonds half made, tried to climb from 8 of them to saddles, and drove the bonds from 10 other starts, and found 10 paths, repeats included. One of the lowest paths was then tried in DFT. A lower path, or another reaction altogether, may exist. Any barrier between the gas and the path's start wasn't searched for in DFT.", "zero_point_terms": "They are harmonic, from the vibrations of 9 atoms at and around the reacting bonds, with all the others held. Each is for r²SCAN+rVV10's own states, and needn't suit a method whose value is between others."}, "known_errors": ["This sort of step missed our check against measurements. Against the measured activation energy of acetylene's sticking on Si(001), with zero-point terms added and the lowest of our mechanisms, r²SCAN+rVV10 was 0.50 eV too low (311% of its size). On the same structures the error was 0.48 eV (302%) in HSE06-D3(BJ), 0.41 eV (255%) in rev-vdW-DF2, 0.01 eV (6%) in RPBE. An apparent activation energy of sticking is only a rough measure of the saddle's energy from the gas.", "In 94 random steps of this kind, a second search with two to four times the tries found a path more than 0.1 eV lower, or one with no barrier, in 6, where barriers averaged 1.0 eV. Six slower ones hadn't ended, and neither search can find a mechanism that wasn't among its routes.", "On our structures, mostly of non-metals, VASP's single points repeated 133 of r²SCAN+rVV10's barriers to 0.008 eV on average (1% of their mean size), and 159 reaction energies to 0.012 eV (1%). A finer k-mesh moved such values by under 0.01 eV on average (under 1%), and by 0.17 eV at most.", "Energies are electronic ones, extrapolated to no smearing, with no zero-point, thermal or entropy terms and no spin–orbit coupling. They hold for this slab and coverage, and the slab's size wasn't varied for this case."], "reacting_bonds": {"site_and_mechanism": "the Ge atom bridges the two sites", "bonds_to_form": ["Ge145–Ge11", "Ge145–Ge12"]}, "outcome": "No barrier was found along this path. DFT followed it downhill to the reacted state. It starts 0.34 eV below the reactants apart, with the gas's nearest atom 3.8 Å from one of the surface's.", "values": [{"quantity": "barrier from the path's start to its end", "definition": "No saddle was found, in r²SCAN+rVV10. The other methods didn't test that.", "eV": {"r²SCAN+rVV10": 0.0}}, {"quantity": "reaction energy", "definition": "The energy of the path's end less that of the reactants apart. It's negative where the step releases energy. The product is the minimum in which this path ends, and may not be the lowest.", "eV": {"r²SCAN+rVV10": -2.58, "HSE06-D3(BJ)": -2.51, "rev-vdW-DF2": -2.04, "RPBE": -1.64}, "agreement": "The slab's 3 methods with dispersion agree on the sign, and span 0.54 eV, or 21% of r²SCAN+rVV10's value. RPBE, without dispersion, has the same sign as r²SCAN+rVV10.", "zero_point_term_to_add_eV": {"r²SCAN+rVV10": 0.13}}], "states": {"about": "All of these are r²SCAN+rVV10's, unless a key names another method. An atom's number is its place in the cell, and a bonded neighbour is any atom within about 1.3 times the sum of the covalent radii, which at a saddle can be a mere contact. Energies count from the surface before the step, with any arriving gas far away. Stiff vibrations are the harmonic ones above 1300 cm⁻¹, of the atoms around the reacting bonds alone. Bader's charges are left out where their basins were doubtful, and on a slab with covalent bonds between like atoms, where their signs can mislead. Löwdin's are on another scale, and are too positive by the electrons that their orbitals miss, as their mean shows. A slab's gap and edges are those of the whole thin slab at its k-points, surface states and underside included, so they aren't the material's own. Those points omit Γ, so they can overstate even the slab's gap, and serve only to compare states. Where a molecule has no bound empty level, its LUMO is a state of its box. The dipole is the whole cell's, and is positive where its positive end is on top.", "in_order": [{"state": "the surface before the step", "is": "a minimum", "bonded_neighbours_Å": {"Ge11": "Ge27 2.44, Ge23 2.44, Ge12 2.53", "Ge12": "Ge24 2.53, Ge28 2.53, Ge11 2.53"}, "loewdin_charges_e": {"Ge11": 0.2, "Ge12": -0.09, "mean of all atoms": 0.03}, "gap_eV": {"r²SCAN+rVV10": 0.72, "HSE06-D3(BJ)": 1.07}, "band_edges_from_the_vacuum_eV": {"r²SCAN+rVV10": {"highest_filled": -5.14, "lowest_empty": -4.41}, "HSE06-D3(BJ)": {"highest_filled": -5.23, "lowest_empty": -4.15}}, "dipole_e_Å": -0.1}, {"state": "the arriving gas", "is": "a molecule of GeH₂", "stiff_vibrations_per_cm": [1905, 1916], "bonded_neighbours_Å": {"Ge145": "H146 1.59, H147 1.59"}, "loewdin_charges_e": {"Ge145": 0.25, "mean of all atoms": 0.04}, "homo_lumo_gap_eV": {"r²SCAN+rVV10": 2.47, "HSE06-D3(BJ)": 3.18}}, {"state": "the path's start", "is": "no minimum, but the point from which DFT's free relaxation began, as the potential's search placed it", "energy_eV": -0.34, "lengths_Å": {"Ge145–Ge11": 4.21, "Ge145–Ge12": 3.79}}, {"state": "the path's end", "is": "a minimum", "energy_eV": -2.58, "lengths_Å": {"Ge145–Ge11": 2.44, "Ge145–Ge12": 2.43}, "stiff_vibrations_per_cm": [2084, 2119], "bonded_neighbours_Å": {"Ge11": "Ge145 2.44, Ge23 2.45, Ge27 2.45, Ge12 2.56", "Ge12": "Ge145 2.43, Ge24 2.44, Ge28 2.44, Ge11 2.56", "Ge145": "H147 1.53, H146 1.53, Ge12 2.43, Ge11 2.44"}, "loewdin_charges_e": {"Ge11": -0.04, "Ge12": -0.04, "Ge145": 0.24, "mean of all atoms": 0.03}, "gap_eV": {"r²SCAN+rVV10": 0.7, "HSE06-D3(BJ)": 1.05}, "dipole_e_Å": -0.01}]}, "structures": {"about": "Positions in Å of the reacting groups and the atoms that hold them, with the vacuum along +z. The slab is periodic in its plane, so two bonded atoms may be printed a cell apart. The minima and saddles are r²SCAN+rVV10's.", "the path's start": "Ge11 8.92 8.00 14.97; Ge12 11.29 7.98 15.82; Ge23 8.07 5.86 14.14; Ge24 11.90 6.12 14.18; Ge27 8.07 10.13 14.14; Ge28 11.90 9.86 14.20; Ge145 9.48 7.90 19.14; H146 9.19 6.34 19.08; H147 10.61 7.69 20.22", "the path's end": "Ge11 8.64 8.00 15.20; Ge12 11.20 8.00 15.26; Ge23 8.10 5.86 14.13; Ge24 11.91 5.99 14.08; Ge27 8.10 10.14 14.13; Ge28 11.91 10.01 14.08; Ge145 9.88 7.99 17.30; H146 9.93 6.71 18.13; H147 9.94 9.24 18.17"}, "run_times": ["relaxations with the learned potential PET-MAD and D3(BJ) (144 atoms): 27 s on 8 vCPUs (AMD EPYC).", "r²SCAN+rVV10 relaxation in our DFT code, with the learned potential PET-MAD choosing the steps, 2 runs (144 atoms): 70 to 76 s each on 16 vCPUs (AMD EPYC).", "r²SCAN+rVV10 single point in our DFT code, with a search for lower electronic states, 4 runs (144 to 147 atoms): 153 to 572 s each on 16 vCPUs (AMD EPYC, AMD EPYC 9R45, Intel Xeon).", "search for the step's paths with the learned potential PET-MAD and D3(BJ) (147 atoms): 2,011 s on 16 vCPUs (AMD EPYC).", "r²SCAN+rVV10 relaxation of a molecule in our DFT code, with the learned potential PET-MAD choosing the steps (3 atoms): 18 s on 8 vCPUs (AMD EPYC).", "r²SCAN+rVV10 single point of a molecule in our DFT code, with a search for lower electronic states (3 atoms): 21 s on 8 vCPUs (AMD EPYC).", "r²SCAN+rVV10 search for saddles and their ends in our DFT code, with the learned potential PET-MAD choosing the steps (147 atoms): 806 s on 16 vCPUs (Intel Xeon).", "rev-vdW-DF2 single point of a molecule in our DFT code, with a search for lower electronic states (3 atoms): 18 s on 8 vCPUs (AMD EPYC).", "RPBE single point of a molecule in our DFT code, with a search for lower electronic states (3 atoms): 14 s on 8 vCPUs (AMD EPYC).", "HSE06-D3(BJ) single point of a molecule in our DFT code, with a search for lower electronic states (3 atoms): 18 s on 8 vCPUs (AMD EPYC).", "rev-vdW-DF2 single point in our DFT code, with a search for lower electronic states, 2 runs (144 to 147 atoms): 159 to 315 s each on 16 vCPUs (AMD EPYC, Intel Xeon 6975P-C).", "RPBE single point in our DFT code, with a search for lower electronic states, 2 runs (144 to 147 atoms): 130 to 230 s each on 16 vCPUs (AMD EPYC, Intel Xeon).", "HSE06-D3(BJ) single point in our DFT code, with a search for lower electronic states (144 atoms): 44 s on one H200.", "a run of our DFT code that needed more memory (147 atoms): 513 s on 16 vCPUs (AMD EPYC).", "HSE06-D3(BJ) single point in our DFT code, with a search for lower electronic states (147 atoms): 1,655 s on 32 vCPUs (AMD EPYC 9755).", "r²SCAN+rVV10 force constants by finite differences in our DFT code, 2 runs (144 to 147 atoms): 1,263 to 1,733 s each on 16 vCPUs (AMD EPYC, Intel Xeon).", "r²SCAN+rVV10 force constants by finite differences in our DFT code (3 atoms): 59 s on 8 vCPUs (Intel Xeon)."]}